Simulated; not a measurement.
{"series": "A free film of polar orthorhombic (Pca2₁) HfO2 with (111) faces, 8 layers of cations thick, bare", "what_changes": "the strain", "about": "These values are gathered from the members' own records, and the series may have further members that aren't given here. A pair of members is compared in the methods that have both. The methods disagree on it if two put it in opposite orders, each by more than any stated margin, and it's otherwise too close to tell if one is within that margin. Signs are counted likewise. A percentage is null where the mean size is within the margin. Agreement between methods doesn't show that they're right.", "quantities": [{"quantity": "the film's energy over the compound's usual crystal, in meV per cation", "methods_and_checks": ["Single points, in VASP unless another code is named, on r²SCAN+rVV10 structures that the learned potential PET-MAD searched, at 0 K with static nuclei. One-shot HSE06 is HSE06's energy and levels on r²SCAN+rVV10's orbitals, without self-consistency. r²SCAN+rVV10's bare surface energies, as means over Wulff shapes, against 17 measured on oxides, nearly all by calorimetry on powders: 28% off on average (our mark is 25%), and 7 are too large in size; the changes between them are 79% off (mark 50%), and 37 of 49 go the right way. This missed our marks. The measurements disagree too: monoclinic ZrO2 has 3.45 J/m² by its heat of solution (Radha et al., 2009), and 1.93 by that of adsorbing water (Drazin and Castro, 2015). r²SCAN+rVV10's shifts of the outer atoms, against 18 from diffraction on TiO2, Al2O3, MgO and ZnO: 64% off on average (our mark is 40%), and 12 are too large in size; 16 of 18 have the right sign. This missed our marks. A search with twice the effort, from another seed, found a lower form, by over 0.02 J/m², in 0 of 40 bare films that keep their phase. The largest gain was 0.00 J/m², or 0% of their mean surface energy. The records give the forms so found, but a film with no such start may have missed as much."], "members": [{"member": "at its crystal's own lattice", "note": "Its faces have over 11 μC/cm² of uncancelled charge.", "r²SCAN+rVV10": 374.4, "r²SCAN": 343.8, "PBEsol": 328.4, "LDA": 361.5, "one-shot HSE06": 326.6}, {"member": "with its lattice free", "note": "Its faces have over 11 μC/cm² of uncancelled charge.", "r²SCAN+rVV10": 371.8, "r²SCAN": 343.3, "PBEsol": 326.2, "LDA": 352.6, "one-shot HSE06": 325.0}], "agreement": {"margin": 3.0, "all methods": {"on_each_member's_sign": {"agree": 2, "disagree": 0}, "on_each_pair's_order": {"agree": 0, "disagree": 0, "too_close_to_tell": 1}}, "r²SCAN against r²SCAN+rVV10": {"on_each_member's_sign": {"agree": 2, "disagree": 0}, "on_each_pair's_order": {"agree": 0, "disagree": 0, "too_close_to_tell": 1}, "mean_difference": -29.5, "mean_absolute_difference_as_percent_of_the_mean_size": 7.9, "mean_absolute_difference_in_changes_between_members_as_percent_of_their_mean_size": null}, "PBEsol against r²SCAN+rVV10": {"on_each_member's_sign": {"agree": 2, "disagree": 0}, "on_each_pair's_order": {"agree": 0, "disagree": 0, "too_close_to_tell": 1}, "mean_difference": -45.8, "mean_absolute_difference_as_percent_of_the_mean_size": 12.3, "mean_absolute_difference_in_changes_between_members_as_percent_of_their_mean_size": null}, "LDA against r²SCAN+rVV10": {"on_each_member's_sign": {"agree": 2, "disagree": 0}, "on_each_pair's_order": {"agree": 0, "disagree": 0, "too_close_to_tell": 1}, "mean_difference": -16.0, "mean_absolute_difference_as_percent_of_the_mean_size": 4.3, "mean_absolute_difference_in_changes_between_members_as_percent_of_their_mean_size": null}, "one-shot HSE06 against r²SCAN+rVV10": {"on_each_member's_sign": {"agree": 2, "disagree": 0}, "on_each_pair's_order": {"agree": 0, "disagree": 0, "too_close_to_tell": 1}, "mean_difference": -47.3, "mean_absolute_difference_as_percent_of_the_mean_size": 12.7, "mean_absolute_difference_in_changes_between_members_as_percent_of_their_mean_size": null}}}, {"quantity": "the film's gap, in eV", "methods_and_checks": ["Single points, in VASP unless another code is named, on r²SCAN+rVV10 structures that the learned potential PET-MAD searched, at 0 K with static nuclei. One-shot HSE06 is HSE06's energy and levels on r²SCAN+rVV10's orbitals, without self-consistency. The crystals' ionisation energies in HSE06, one-shot or self-consistent, against 9 from photoemission on oxides and GaN: 7% off on average (our mark is 10%), and 3 are too large in size; the changes between them are 71% off (mark 50%), and 24 of 27 go the right way. This missed our marks. A search with twice the effort, from another seed, found a lower form, by over 0.02 J/m², in 0 of 40 bare films that keep their phase. The largest gain was 0.00 J/m², or 0% of their mean surface energy. The records give the forms so found, but a film with no such start may have missed as much. One-shot gaps are wider than self-consistent ones by 10% in TiO2, 32% in CeO2, and within 5% of them in our other compounds that had both."], "members": [{"member": "at its crystal's own lattice", "note": "Its faces have over 11 μC/cm² of uncancelled charge.", "r²SCAN+rVV10": 1.38, "one-shot HSE06": 2.55}, {"member": "with its lattice free", "note": "Its faces have over 11 μC/cm² of uncancelled charge.", "r²SCAN+rVV10": 1.32, "one-shot HSE06": 2.49}], "agreement": {"margin": 0.05, "one-shot HSE06 against r²SCAN+rVV10": {"on_each_member's_sign": {"agree": 2, "disagree": 0}, "on_each_pair's_order": {"agree": 1, "disagree": 0}, "mean_difference": 1.17, "mean_absolute_difference_as_percent_of_the_mean_size": 86.7, "mean_absolute_difference_in_changes_between_members_as_percent_of_their_mean_size": 0.0}}}, {"quantity": "the vacuum's level beside the polarisation's negative face, over that beside its positive one, in eV", "methods_and_checks": ["Single points, in VASP unless another code is named, on r²SCAN+rVV10 structures that the learned potential PET-MAD searched, at 0 K with static nuclei. One-shot HSE06 is HSE06's energy and levels on r²SCAN+rVV10's orbitals, without self-consistency. It hasn't been checked against measurements. A search with twice the effort, from another seed, found a lower form, by over 0.02 J/m², in 0 of 40 bare films that keep their phase. The largest gain was 0.00 J/m², or 0% of their mean surface energy. The records give the forms so found, but a film with no such start may have missed as much."], "members": [{"member": "at its crystal's own lattice", "note": "Its faces have over 11 μC/cm² of uncancelled charge.", "r²SCAN+rVV10": 3.68, "r²SCAN": 3.68, "PBEsol": 3.34, "LDA": 3.32}, {"member": "with its lattice free", "note": "Its faces have over 11 μC/cm² of uncancelled charge.", "r²SCAN+rVV10": 3.83, "r²SCAN": 3.83, "PBEsol": 3.48, "LDA": 3.46}], "agreement": {"margin": 0.05, "all methods": {"on_each_member's_sign": {"agree": 2, "disagree": 0}, "on_each_pair's_order": {"agree": 1, "disagree": 0}}, "r²SCAN against r²SCAN+rVV10": {"on_each_member's_sign": {"agree": 2, "disagree": 0}, "on_each_pair's_order": {"agree": 1, "disagree": 0}, "mean_difference": 0.0, "mean_absolute_difference_as_percent_of_the_mean_size": 0.0, "mean_absolute_difference_in_changes_between_members_as_percent_of_their_mean_size": 0.0}, "PBEsol against r²SCAN+rVV10": {"on_each_member's_sign": {"agree": 2, "disagree": 0}, "on_each_pair's_order": {"agree": 1, "disagree": 0}, "mean_difference": -0.345, "mean_absolute_difference_as_percent_of_the_mean_size": 9.2, "mean_absolute_difference_in_changes_between_members_as_percent_of_their_mean_size": 6.7}, "LDA against r²SCAN+rVV10": {"on_each_member's_sign": {"agree": 2, "disagree": 0}, "on_each_pair's_order": {"agree": 1, "disagree": 0}, "mean_difference": -0.365, "mean_absolute_difference_as_percent_of_the_mean_size": 9.7, "mean_absolute_difference_in_changes_between_members_as_percent_of_their_mean_size": 6.7}}}, {"quantity": "the polar shift in the film's middle, as a percentage of the crystal's", "methods_and_checks": ["Single points, in VASP unless another code is named, on r²SCAN+rVV10 structures that the learned potential PET-MAD searched, at 0 K with static nuclei. One-shot HSE06 is HSE06's energy and levels on r²SCAN+rVV10's orbitals, without self-consistency. It hasn't been checked against measurements. A search with twice the effort, from another seed, found a lower form, by over 0.02 J/m², in 0 of 40 bare films that keep their phase. The largest gain was 0.00 J/m², or 0% of their mean surface energy. The records give the forms so found, but a film with no such start may have missed as much."], "members": [{"member": "at its crystal's own lattice", "note": "Its faces have over 11 μC/cm² of uncancelled charge.", "r²SCAN+rVV10": 74.0}, {"member": "with its lattice free", "note": "Its faces have over 11 μC/cm² of uncancelled charge.", "r²SCAN+rVV10": 75.0}]}]}